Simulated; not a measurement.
{"formula": "Rb3SnBr7", "space_group": "Cm", "property": "electric field gradients and quadrupole couplings", "method": {"name": "r²SCAN+rVV10", "program": "dft", "known_error": "In our tests on 74 crystals, 83 quadrupole couplings of various elements lay typically 10% from the measured ones, and within 25% four times in five, though small ones can be far off."}, "notes": ["The gradients are for atoms at rest. Vzz is the tensor's principal value of largest size. A coupling is the size of eQVzz/h, for the isotope's tabulated quadrupole moment Q (Stone, IAEA, INDC(NDS)-0833, 2021). A site's number counts its element's sites in the structure's order.", "Spin–orbit coupling is left out, which can move the gradients at and beside Sn. In our tests it moved some heavy elements' by next to nothing, and Bi's in Bi₂Se₃ by over half.", "The remaining notes are on the crystal's structure and ground state.", "The gap of a halide in r²SCAN+rVV10 is typically 25 to 35% too narrow, by our tests."], "caution": "Some of these results are doubtful; see the notes after them.", "structure": {"cell": {"a": 9.538, "b": 10.117, "c": 8.929, "beta": 107.88}, "sites": [["Rb", "2a", 0, 0, 0], ["Rb", "4b", 0.0574, 0.2666, 0.5454], ["Sn", "2a", 0.4835, 0, 0.0587], ["Br", "2a", 0.3488, 0, 0.2863], ["Br", "2a", 0.6158, 0, 0.8407], ["Br", "2a", 0.8677, 0, 0.6063], ["Br", "4b", 0.1572, 0.3136, 0.2112], ["Br", "4b", 0.3025, 0.1809, 0.9015]], "relaxed_in": "r²SCAN+rVV10", "starting_structure": "a calculated one from the Alexandria database"}, "values": {"sites": {"Rb1": {"Vzz_1e21_V_per_m2": -2.86, "asymmetry": 0.51, "isotope": "87Rb", "quadrupole_coupling_size_MHz": 9.24, "highest_NQR_line_MHz": 4.81}, "Rb2": {"Vzz_1e21_V_per_m2": 4.21, "asymmetry": 0.82, "isotope": "87Rb", "quadrupole_coupling_size_MHz": 13.6, "highest_NQR_line_MHz": 7.51}, "Sn": {"Vzz_1e21_V_per_m2": 5.02, "asymmetry": 0.0}, "Br1": {"Vzz_1e21_V_per_m2": 31.8, "asymmetry": 0.09, "Vzz_axis": "towards a neighbouring Sn", "isotope": "79Br", "quadrupole_coupling_size_MHz": 237, "highest_NQR_line_MHz": 119}, "Br2": {"Vzz_1e21_V_per_m2": 35.4, "asymmetry": 0.06, "Vzz_axis": "towards a neighbouring Sn", "isotope": "79Br", "quadrupole_coupling_size_MHz": 264, "highest_NQR_line_MHz": 132}, "Br3": {"Vzz_1e21_V_per_m2": -5.1, "asymmetry": 0.16, "Vzz_axis": "towards a neighbouring Rb", "isotope": "79Br", "quadrupole_coupling_size_MHz": 38.1, "highest_NQR_line_MHz": 19.1}, "Br4": {"Vzz_1e21_V_per_m2": 41.0, "asymmetry": 0.13, "Vzz_axis": "towards a neighbouring Sn", "isotope": "79Br", "quadrupole_coupling_size_MHz": 306, "highest_NQR_line_MHz": 153}, "Br5": {"Vzz_1e21_V_per_m2": 38.7, "asymmetry": 0.12, "Vzz_axis": "towards a neighbouring Sn", "isotope": "79Br", "quadrupole_coupling_size_MHz": 289, "highest_NQR_line_MHz": 145}}}, "ground_state": {"method": "r²SCAN+rVV10", "program": "dft", "energy_above_hull_meV_per_atom": 87, "magnetic_order": "none"}, "notes_on_the_results": {"notes": ["By Löwdin's projections, Br2's p orbital along the axis of Vzz holds 1.59 electrons, and the two across it 1.94 each on average; Br4's p orbital along the axis of Vzz holds 1.55 electrons, and the two across it 1.94 each on average; Br5's p orbital along the axis of Vzz holds 1.57 electrons, and the two across it 1.94 each on average. These counts move charge from anions to cations, so they compare only between sites with like neighbours, and to about 0.03 electron. In our tests such counts followed large changes of a gradient, but not always those of about 10%.", "Where the asymmetry is near 1, Vzz's sign and axis say little.", "The remaining notes are on the crystal's structure and ground state.", "The crystal's relaxation moved far from the starting structure."]}, "run_times": {"this_property": ["r²SCAN+rVV10 single point with electric field gradients (11 atoms, 96 k-points): 9 s on 16 vCPUs (Intel Xeon).", "r²SCAN+rVV10 single point (11 atoms, 96 k-points): 30 s on 16 vCPUs (Intel Xeon).", "Together these used 10 vCPU-minutes."]}}